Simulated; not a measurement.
{"formula": "CuHgSBr", "space_group": "Pmma", "property": "spin–orbit splittings at the band edges", "method": {"name": "r²SCAN with spin–orbit coupling", "program": "dft", "known_error": "In our tests on 11 semiconductors with no atom heavier than tellurium, r²SCAN's split-off energies were typically 5% under the measured ones (in Carrier and Wei, arXiv:cond-mat/0403409), while its gaps are usually too narrow, and its spin splittings have had only one test against measurement (Sakano et al., arXiv:1205.3005)."}, "notes": ["The bands, and so the gap, were made self-consistent with spin–orbit coupling, with no atom moved.", "The crystal has an inversion, which with time reversal keeps every level twofold, so no band's spins are split.", "Coordinates of k are in the reciprocal axes of the conventional cell.", "The remaining notes are on the crystal's structure and ground state.", "A measured crystal that otherwise matches it is reported with a distortion to a lower symmetry, which the calculated one lacks.", "r²SCAN binds monovalent Cu in halides too weakly against divalent Cu and the metal, by 0.3 to 0.5 eV for each Cu atom in our tests against measurement. So it makes the real CuCl, CuBr and CuI unstable, and halides with less Cu too stable.", "r²SCAN+rVV10 puts Cu's and Ag's filled d levels too high, so such a compound's gap is typically 0.6 to 1.1 eV too narrow, and can close."], "caution": "The crystal's structure or ground state is in some doubt; see the notes after the results.", "structure": {"cell": {"a": 10.061, "b": 4.048, "c": 9.225}, "sites": [["Cu", "4i", 0.075, 0, 0.293], ["Hg", "2b", 0, 0.5, 0], ["Hg", "2f", 0.25, 0.5, 0.7229], ["S", "4j", 0.0116, 0.5, 0.7408], ["Br", "2e", 0.25, 0, 0.0525], ["Br", "2e", 0.25, 0, 0.4748]], "relaxed_in": "r²SCAN+rVV10", "starting_structure": "a calculated one from the Materials Project"}, "values": {"r²SCAN_gap_without_the_coupling_eV": 0.95, "r²SCAN_gap_with_the_coupling_eV": 0.96, "valence_top_at": "near k = (0.25, 0, 0.5)", "conduction_bottom_at": "Γ", "valence_spin_splitting_meV": 0, "valence_spin_splitting_coefficient_α_eV_Å": 0, "conduction_spin_splitting_meV": 0, "conduction_spin_splitting_coefficient_α_eV_Å": 0}, "ground_state": {"method": "r²SCAN+rVV10", "program": "dft", "energy_above_hull_meV_per_atom": 26, "magnetic_order": "none"}, "notes_on_the_results": {"notes": ["Without the coupling, neither edge is a threefold level that lies clear of the other bands, so no split-off energy is given.", "The remaining notes are on the crystal's structure and ground state.", "Another structure of this formula, one from the Materials Project in space group Pbam, lies 9 meV per atom below the crystal."]}, "run_times": {"this_property": ["r²SCAN single point, 2 runs (16 atoms): 10 s (24 k-points) and 22 s (108 k-points) on 4 vCPUs (AMD EPYC).", "r²SCAN single point with band energies (16 atoms, 72 k-points, bands at 93 k-points): 22 s on 16 vCPUs (AMD EPYC).", "r²SCAN single point with band energies, 2 runs (16 atoms, 72 k-points): 18 s (bands at 7 k-points) and 21 s (bands at 20 k-points) on 4 vCPUs (AMD EPYC).", "r²SCAN+SOC single point with band energies (16 atoms, 40 k-points, with a search for the band edges over many further k-points): 22 s on 16 vCPUs (AMD EPYC).", "Together these used 16 vCPU-minutes."]}}